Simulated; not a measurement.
{"series": "The hop of an interstitial Mo in crystals with a gap, at the charge +3", "what_changes": "the host", "about": "These values are gathered from the members' own records, and the series may have further members that aren't given here. A pair of members is compared in the methods that have both. The methods disagree on it if two put it in opposite orders, each by more than any stated margin, and it's otherwise too close to tell if one is within that margin. Signs are counted likewise. A percentage is null where the mean size is within the margin. Agreement between methods doesn't show that they're right.", "quantities": [{"quantity": "the migration volume, in Å³", "methods_and_checks": ["Plane-wave PAW DFT, from supercells' stresses, with each method on its own lattice. This kind missed its check against measurements. The main methods missed five measured migration volumes, all small, by 93% of their mean size on average. Only one was in a host with a gap, germanium, where r²SCAN has the right sign but over twice the size. No saddle's anisotropy was checked. A migration volume can depend on the supercell's size, mostly in oxides and Ge. In r²SCAN a larger supercell changed 13 of 77 migration volumes by over 10% and 0.5 Å³, with a median of 19% among those. Ten of them were among the 32 in oxides, and two among the five in Ge."], "members": [{"member": "wurtzite GaN", "note": "The atom that moves most is Ga. By the search, a change of spin on the way could lower the barrier.", "r²SCAN": 3.6, "HSE06": 4.1, "DD-r²SCAN": 3.7}, {"member": "zinc-blende ZnS", "r²SCAN": 10.4, "HSE06": 11.8, "PBEsol": 10.2}, {"member": "zinc-blende ZnSe", "note": "The atom that moves most is Zn.", "r²SCAN": 12.0, "HSE06": 13.5, "PBEsol": 11.0}], "agreement": {"margin": 0.7, "all methods": {"on_each_member's_sign": {"agree": 3, "disagree": 0}, "on_each_pair's_order": {"agree": 3, "disagree": 0}}, "HSE06 against r²SCAN": {"on_each_member's_sign": {"agree": 3, "disagree": 0}, "on_each_pair's_order": {"agree": 3, "disagree": 0}, "mean_difference": 1.13, "mean_absolute_difference_as_percent_of_the_mean_size": 13.1, "mean_absolute_difference_in_changes_between_members_as_percent_of_their_mean_size": 11.9}, "PBEsol against r²SCAN": {"on_each_member's_sign": {"agree": 2, "disagree": 0}, "on_each_pair's_order": {"agree": 1, "disagree": 0}, "mean_difference": -0.6, "mean_absolute_difference_as_percent_of_the_mean_size": 5.4, "mean_absolute_difference_in_changes_between_members_as_percent_of_their_mean_size": 50.0}}}]}